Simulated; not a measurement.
{"material": "amorphous SiO₂/largely crystalline HfO₂ with an oxide layer of 75% Mo and 25% La", "family": "dipole layers between amorphous silica and largely crystalline hafnia", "design": {"dopant": "Mo", "codopant": "La", "share": 25}, "added_cations_1e14_per_cm2": {"La": 1.81, "Mo": 5.44}, "method": "Learned potentials made this structure. NEP89 quenched the two films, and PET-MAD relaxed them, and then, with every mass set to 25 u, melted the middle of the stack at 5000 K, held it at 3200 K for 4.5 ps, cooled it to 1400 K in 9 ps and then to 100 K, and relaxed it. r²SCAN at 500 eV (PAW, Γ point, dipole correction) then relaxed it for up to 12 steps, towards 0.12 eV/Å. Atoms tagged 0 stayed where the potentials put them, and those tagged 2 moved as one body. The undoped stacks' and crystalline oxides' values were calculated beforehand in the DFT code, with the same PAW files. A threshold shift is the vacuum step of a blank, which is the same stack with a layer of HfO₂, less this stack's.", "check_against_measurements": "This method missed its check: for six elements, differences between mean shifts were 0.32 V off, where 0.25 was allowed and predicting no change gives 0.44. That supports a large change's direction, and not its size. The other quantities are unchecked. No measured shift was compared for Mo.", "limits": "There is no silicon channel, gate metal or fixed charge, and the layer was put at the interface by hand. The potentials have no explicit long-range electrostatics. PET-MAD's energies favour large dipoles more than r²SCAN's do, so it probably exaggerates differences between layers. The slab's free faces can set its gap. The melt's height is fixed by an assumed volume for each oxide, which the added thickness mostly repeats.", "note": "This is one small glass. Its step scatters from glass to glass by 0.6 to 1.2 V, depending on the layer, so only the mean of many is a prediction. A state's shares are as the DFT code divides it among the atoms, and another division would give other shares.", "zero_of_the_shifts": "The blank only adds HfO₂ to HfO₂, which should shift nothing, yet its vacuum step lies 0.26 ± 0.05 V from that of the stack with no layer, for an unknown cause. So the zero of these shifts is unsure by about that much, and those from the blank were mostly more negative than the measured ones.", "threshold_shift_of_all_cells_V": {"mean": -0.326, "standard_error": 0.084, "cells": 125, "mean_from_the_stack_with_no_layer": -0.053}, "r2SCAN": {"vacuum_step_hafnia_less_silica_eV": -0.624, "slab_gap_eV": 2.297, "highest_filled_state_shares": {"O": 0.96, "Si": 0.0, "Hf": 0.04, "La": 0.0, "Mo": 0.0}, "lowest_empty_state_shares": {"O": 0.37, "Si": 0.0, "Hf": 0.06, "La": 0.0, "Mo": 0.56}, "threshold_shift_V": -0.478, "largest_force_left_eV_per_angstrom": 0.056, "dopants": {"La": {"effective_coordination_number": 5.12, "oxygen_bond_angstrom": 2.417, "share_of_its_oxygens_on_Si": 0.09, "share_of_its_oxygens_on_Hf": 0.45}, "Mo": {"effective_coordination_number": 4.17, "oxygen_bond_angstrom": 1.793, "share_of_its_oxygens_on_Si": 0.12, "share_of_its_oxygens_on_Hf": 0.58}}, "Si_O_Si_bridges": 46, "oxygens_on_one_Si": 5, "O_O_bonds": 0}, "structure_from_the_learned_potentials": {"cell_angstrom": [10.5, 10.5, 31.0], "elements": "O Si O Si O O Si Si O Si O Si O O O O Si O O O O Si Si O O O Si O O O O O Si O O O O Si O O O O Si O O Si Si Si O O O Si O O Si O O O O O O Si Si O O O O O Si Si Si Si O O O O O Hf O Hf O Hf O O O O Hf O O O Hf O O O Hf Hf O O O O O Hf O O O Hf O O O O O Hf Hf Hf Hf Hf Hf O O Hf O O O O Hf Hf O Hf O O Hf O Hf O O O O Hf Hf Hf O O O O O O O O O O La O O O Mo O O Mo Mo O O O O O Mo O Mo O O La O Mo O", "tags": "11000111100000111010100001100110101010001001010000001100100111111111110012121112111122121221121111122122122212211212212221221212222211112212121111111111111111111111111111111", "positions_angstrom": [[2.611, 0.301, 13.029], [6.821, 2.314, 11.431], [5.775, 4.204, 5.739], [0.482, 7.724, 6.382], [7.397, 4.171, 7.749], [2.885, 3.972, 10.236], [5.702, 10.198, 11.178], [3.43, 6.373, 13.891], [6.531, 3.616, 12.314], [7.151, 4.893, 6.302], [1.87, 5.605, 8.618], [2.647, 4.184, 8.628], [4.549, 8.046, 6.64], [10.038, 4.964, 7.614], [6.945, 2.591, 9.84], [6.972, 5.321, 10.688], [6.356, 6.611, 10.001], [0.224, 9.252, 5.838], [7.605, 7.667, 9.89], [6.677, 8.81, 7.753], [5.638, 1.224, 11.707], [1.114, 0.074, 6.291], [10.056, 5.0, 5.983], [2.691, 8.866, 8.544], [0.391, 0.531, 7.659], [10.204, 3.203, 11.074], [2.658, 4.489, 11.757], [0.072, 7.45, 7.958], [1.223, 1.496, 5.51], [10.172, 5.763, 10.092], [0.244, 0.779, 12.248], [8.544, 4.627, 5.478], [2.829, 9.616, 9.968], [0.797, 4.043, 5.502], [3.082, 3.146, 12.61], [3.434, 2.932, 5.794], [6.896, 10.17, 10.088], [5.918, 7.465, 7.271], [4.088, 4.281, 7.893], [10.306, 6.548, 5.5], [4.599, 7.573, 13.753], [8.363, 1.619, 7.844], [0.286, 5.98, 8.638], [8.973, 5.138, 12.291], [2.669, 10.062, 6.344], [7.324, 5.072, 12.329], [9.507, 0.617, 8.466], [7.537, 9.067, 9.099], [5.611, 6.534, 8.564], [2.092, 7.518, 6.33], [8.942, 9.605, 8.571], [4.738, 3.371, 6.696], [8.236, 1.675, 11.973], [9.829, 1.018, 9.948], [7.131, 2.637, 8.234], [1.788, 3.089, 7.756], [1.152, 4.968, 12.095], [5.706, 2.26, 7.467], [6.842, 6.506, 6.334], [1.961, 8.879, 17.967], [4.381, 9.727, 10.388], [9.719, 1.702, 11.36], [5.655, 7.624, 12.506], [5.219, 7.237, 11.002], [3.516, 5.697, 12.384], [6.03, 9.218, 12.457], [0.113, 9.997, 15.578], [2.214, 0.638, 10.299], [1.612, 0.067, 11.74], [10.222, 4.788, 11.377], [1.808, 2.898, 6.118], [3.081, 8.616, 6.978], [9.193, 7.332, 14.395], [1.968, 8.887, 25.518], [7.247, 0.042, 19.799], [5.468, 8.884, 25.514], [1.91, 0.794, 19.688], [3.574, 1.07, 21.254], [7.199, 5.453, 19.629], [3.719, 2.487, 25.08], [2.39, 7.945, 20.585], [3.7, 5.188, 16.824], [9.416, 4.072, 18.295], [0.293, 4.767, 20.411], [3.721, 3.957, 23.689], [7.22, 3.955, 23.698], [3.801, 6.632, 21.321], [1.977, 6.444, 25.462], [8.634, 5.296, 21.821], [0.218, 3.96, 23.701], [7.217, 2.482, 25.084], [8.996, 0.029, 21.917], [3.846, 3.004, 20.922], [8.967, 6.443, 25.469], [8.762, 9.097, 19.008], [0.255, 0.895, 21.322], [5.086, 2.064, 18.98], [1.714, 5.386, 16.96], [5.436, 7.989, 21.866], [1.972, 3.635, 25.51], [7.222, 1.23, 23.498], [5.291, 3.99, 19.916], [3.726, 6.485, 23.504], [0.21, 1.234, 23.503], [1.514, 2.585, 21.452], [5.471, 5.074, 23.986], [0.216, 9.205, 23.704], [7.221, 6.483, 23.507], [0.104, 9.592, 20.014], [3.717, 9.205, 23.697], [8.966, 3.634, 25.518], [7.062, 6.547, 21.458], [6.254, 6.597, 18.122], [3.719, 7.736, 25.09], [0.38, 3.795, 17.127], [0.218, 7.738, 25.097], [8.968, 5.075, 23.994], [2.006, 10.412, 21.925], [5.469, 1.191, 25.45], [7.218, 7.735, 25.094], [3.717, 1.23, 23.498], [7.827, 10.437, 15.444], [7.22, 9.202, 23.699], [5.47, 6.441, 25.463], [8.794, 4.117, 20.184], [0.216, 2.487, 25.088], [5.502, 0.329, 21.71], [5.469, 10.319, 23.981], [0.22, 6.486, 23.512], [8.966, 8.886, 25.522], [1.966, 10.322, 23.986], [5.466, 3.633, 25.51], [5.767, 9.146, 20.203], [6.96, 3.077, 20.654], [9.325, 2.224, 20.714], [4.594, 0.111, 16.938], [1.966, 1.195, 25.454], [8.966, 10.322, 23.987], [7.456, 1.241, 21.342], [1.971, 5.076, 23.988], [3.406, 5.171, 19.715], [8.964, 1.192, 25.461], [1.631, 3.374, 18.731], [4.515, 1.594, 14.711], [1.877, 9.01, 11.218], [4.652, 7.023, 16.886], [2.12, 7.086, 14.429], [5.405, 5.255, 21.699], [9.201, 0.298, 17.888], [3.909, 9.927, 19.893], [0.696, 7.554, 16.143], [7.24, 6.636, 16.256], [5.374, 4.721, 17.99], [2.304, 5.284, 21.872], [1.901, 4.056, 20.438], [7.768, 8.093, 20.47], [9.848, 5.221, 15.904], [4.969, 1.863, 17.199], [8.43, 5.947, 15.095], [9.508, 7.863, 17.769], [6.522, 2.214, 16.619], [3.711, 3.102, 16.789], [6.686, 8.664, 18.102], [1.844, 2.33, 15.052], [3.029, 1.882, 13.918], [5.098, 7.193, 19.651], [1.975, 9.409, 19.602], [3.922, 5.189, 14.883], [9.883, 2.27, 16.042], [5.793, 9.001, 15.887], [6.822, 6.579, 12.91], [9.339, 0.542, 16.143], [7.586, 4.712, 14.165]]}, "structure_after_r2SCAN": {"cell_angstrom": [10.5, 10.5, 31.0], "elements": "O Si O Si O O Si Si O Si O Si O O O O Si O O O O Si Si O O O Si O O O O O Si O O O O Si O O O O Si O O Si Si Si O O O Si O O Si O O O O O O Si Si O O O O O Si Si Si Si O O O O O Hf O Hf O Hf O O O O Hf O O O Hf O O O Hf Hf O O O O O Hf O O O Hf O O O O O Hf Hf Hf Hf Hf Hf O O Hf O O O O Hf Hf O Hf O O Hf O Hf O O O O Hf Hf Hf O O O O O O O O O O La O O O Mo O O Mo Mo O O O O O Mo O Mo O O La O Mo O", "tags": "11000111100000111010100001100110101010001001010000001100100111111111110012121112111122121221121111122122122212211212212221221212222211112212121111111111111111111111111111111", "positions_angstrom": [[2.647, 0.264, 12.99], [6.825, 2.29, 11.434], [5.775, 4.204, 5.739], [0.482, 7.724, 6.382], [7.397, 4.171, 7.749], [2.878, 3.97, 10.234], [5.7, 10.144, 11.205], [3.467, 6.201, 14.016], [6.53, 3.602, 12.306], [7.151, 4.893, 6.302], [1.87, 5.605, 8.618], [2.647, 4.184, 8.628], [4.549, 8.046, 6.64], [10.038, 4.964, 7.614], [6.927, 2.569, 9.835], [7.002, 5.313, 10.688], [6.343, 6.592, 10.016], [0.224, 9.252, 5.838], [7.576, 7.666, 9.892], [6.677, 8.81, 7.753], [5.666, 1.176, 11.731], [1.114, 0.074, 6.291], [10.056, 5.0, 5.983], [2.691, 8.866, 8.544], [0.391, 0.531, 7.659], [10.024, 3.282, 10.785], [2.624, 4.416, 11.774], [0.072, 7.45, 7.958], [1.223, 1.496, 5.51], [10.194, 5.857, 10.111], [0.379, 1.067, 12.198], [8.544, 4.627, 5.478], [2.831, 9.645, 9.954], [0.797, 4.043, 5.502], [3.093, 3.077, 12.587], [3.434, 2.932, 5.794], [6.882, 10.15, 10.097], [5.918, 7.465, 7.271], [4.088, 4.281, 7.893], [10.306, 6.548, 5.5], [4.576, 7.448, 13.814], [8.363, 1.619, 7.844], [0.286, 5.98, 8.638], [8.974, 5.132, 12.303], [2.669, 10.062, 6.344], [7.333, 5.054, 12.342], [9.507, 0.617, 8.466], [7.537, 9.067, 9.099], [5.611, 6.534, 8.564], [2.092, 7.518, 6.33], [8.942, 9.605, 8.571], [4.738, 3.371, 6.696], [8.268, 1.689, 11.948], [9.872, 0.932, 9.962], [7.131, 2.637, 8.234], [1.788, 3.089, 7.756], [1.087, 4.787, 12.091], [5.706, 2.26, 7.467], [6.842, 6.506, 6.334], [1.949, 8.193, 18.418], [4.374, 9.654, 10.425], [9.724, 1.784, 11.28], [5.609, 7.54, 12.547], [5.183, 7.143, 11.036], [3.423, 5.627, 12.466], [6.005, 9.128, 12.455], [0.296, 9.518, 16.117], [2.342, 0.72, 10.257], [1.653, 0.199, 11.679], [10.173, 4.796, 11.324], [1.808, 2.898, 6.118], [3.081, 8.616, 6.978], [9.087, 6.982, 14.945], [1.972, 8.17, 25.93], [7.24, -0.607, 20.244], [5.473, 8.168, 25.926], [1.841, 0.097, 20.123], [3.521, 0.382, 21.702], [7.147, 4.768, 19.993], [3.724, 1.771, 25.492], [2.414, 7.264, 21.027], [3.805, 4.857, 16.899], [9.557, 3.672, 18.712], [0.358, 3.898, 20.921], [3.726, 3.24, 24.101], [7.225, 3.239, 24.11], [3.813, 5.928, 21.738], [1.982, 5.727, 25.874], [8.644, 4.601, 22.195], [0.222, 3.243, 24.113], [7.222, 1.766, 25.496], [8.992, -0.652, 22.321], [3.97, 2.174, 21.014], [8.972, 5.726, 25.881], [8.749, 8.5, 19.397], [0.254, 0.216, 21.747], [5.446, 1.722, 18.83], [1.851, 4.976, 17.254], [5.474, 7.296, 22.285], [1.976, 2.919, 25.922], [7.227, 0.514, 23.91], [5.346, 3.356, 20.125], [3.731, 5.769, 23.916], [0.215, 0.517, 23.915], [1.712, 1.814, 21.92], [5.476, 4.358, 24.398], [0.22, 8.489, 24.116], [7.226, 5.767, 23.919], [0.081, 8.851, 20.453], [3.721, 8.488, 24.109], [8.971, 2.918, 25.93], [7.062, 5.853, 21.867], [6.269, 6.089, 18.563], [3.724, 7.02, 25.502], [0.509, 3.388, 17.521], [0.222, 7.022, 25.509], [8.973, 4.359, 24.406], [1.971, 9.663, 22.338], [5.474, 0.475, 25.862], [7.223, 7.019, 25.506], [3.722, 0.514, 23.91], [8.033, 10.066, 15.899], [7.225, 8.486, 24.112], [5.474, 5.724, 25.875], [8.816, 3.452, 20.563], [0.221, 1.771, 25.5], [5.505, -0.358, 22.147], [5.474, 9.602, 24.393], [0.225, 5.769, 23.924], [8.971, 8.17, 25.934], [1.971, 9.606, 24.399], [5.47, 2.917, 25.922], [5.744, 8.521, 20.668], [6.976, 2.398, 20.985], [9.346, 1.572, 21.158], [4.993, -0.119, 16.741], [1.971, 0.479, 25.866], [8.971, 9.606, 24.4], [7.461, 0.604, 21.77], [1.976, 4.359, 24.4], [3.476, 4.489, 20.197], [8.969, 0.476, 25.873], [1.723, 2.817, 19.08], [4.568, 1.554, 14.688], [1.766, 9.129, 11.141], [4.765, 6.654, 17.165], [2.164, 6.803, 14.697], [5.438, 4.571, 22.087], [9.282, -0.215, 18.412], [3.892, 9.312, 20.315], [0.734, 7.093, 16.476], [7.261, 5.877, 16.712], [5.27, 4.342, 18.281], [2.342, 4.554, 22.29], [2.009, 3.316, 20.85], [7.709, 7.35, 20.724], [9.949, 4.674, 16.145], [5.21, 1.658, 17.057], [8.471, 5.453, 15.474], [9.482, 7.361, 18.063], [6.658, 2.258, 16.406], [3.796, 2.783, 16.845], [6.723, 8.141, 18.433], [1.893, 2.232, 15.061], [3.073, 1.824, 13.913], [5.035, 6.627, 20.027], [1.94, 8.716, 20.058], [4.065, 5.006, 14.941], [10.119, 1.773, 16.569], [6.017, 8.461, 16.228], [6.783, 6.503, 12.957], [9.526, 0.068, 16.679], [7.649, 4.57, 14.212]]}, "run_times": ["melt and quench of 2 cells with the learned potential PET-MAD, 64 runs (173 atoms): 2,351 to 5,609 s each on 4 vCPUs (AMD EPYC, Intel Xeon).", "r²SCAN relaxation, 127 runs (173 atoms): 161 to 933 s each on 16 vCPUs (AMD EPYC, Intel Xeon).", "HSE06 single point, 4 runs (173 atoms): 524 to 1,061 s each on 16 vCPUs (AMD EPYC, Intel Xeon)."]}